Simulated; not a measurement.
{"formula": "Ir3Zn", "space_group": "Imm2", "property": "Bader charges", "method": {"name": "r²SCAN, with Bader's analysis of the density", "program": "our DFT code", "known_error": "In our tests on over 100 crystals, our DFT code's and VASP's mean charges of an element differed by 0.01 e in the median, and by about 0.3 e at most, in perchlorates, where our DFT code's match a calculation with all the electrons."}, "notes": ["A Bader charge is not an oxidation state: in a salt it's usually smaller, and in an alloy it also counts how the atoms share the space.", "Our own script averages the atoms' charges, and gives any maximum of the density on a bond between two like atoms of a non-metal or metalloid to those atoms.", "Electrons between the atoms, as in an electride, count as an atom's unless the density has a maximum there.", "The values leave out spin–orbit coupling."], "caution": "The crystal's structure or ground state is in some doubt; see the notes after the results.", "structure": {"cell": {"a": 2.731, "b": 8.726, "c": 4.711}, "sites": [["Ir", "2a", 0, 0, 0], ["Ir", "4d", 0, 0.255, 0.3112], ["Zn", "2b", 0, 0.5, 0.9861]], "relaxed_in": "r²SCAN", "starting_structure": "a calculated one, made by putting other elements into a structure from the Materials Project or the Crystallography Open Database and relaxing it with the learned potential PET-OMat"}, "values": {"mean_charges_e": {"Ir": -0.23, "Zn": 0.7}, "mean_basin_volumes_Å3": {"Ir": 15.5, "Zn": 9.7}}, "ground_state": {"method": "r²SCAN", "program": "our DFT code", "energy_above_hull_meV_per_atom": 0, "magnetic_order": "none"}, "notes_on_the_results": {"notes": ["The remaining notes are on the crystal's structure and ground state.", "Learned potentials relaxed some other structures of this formula and put them higher, and DFT didn't calculate them, so one may still be lower."]}, "run_times": {"this_property": ["Our DFT code, r²SCAN single point with Bader charges (4 atoms, 3,888 k-points): 49 s on 4 vCPUs (AMD EPYC)."]}}